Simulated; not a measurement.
{"formula": "Ca3Au2Bi2", "space_group": "Cmmm", "property": "relaxed structure and formation energy", "method": {"name": "r²SCAN+rVV10", "program": "our DFT code", "known_error": "On compounds with a large volume per atom in our tests, it missed measured formation enthalpies by 0.06 eV per atom and volumes by 1.7% on average. Its competing phases and elements may have used one too. Put on one zero, their energies agreed within 0.13 meV per atom in nine of ten, but about one magnetic run in fifty ended in another state."}, "notes": ["A learned potential took the relaxation's first steps, and DFT finished it. No distortion of lower symmetry was looked for, except any that an order of spins or orbitals brings, so the crystal may be unstable against one.", "The values with spin–orbit coupling rest on a further run, with no atom moved. All the others leave it out. In our tests on six compounds, our DFT code and VASP differed by 0.01 eV per atom on average in the coupling's effect on the formation energy.", "The hull is built from a list of measured and predicted phases of these elements, in the same method. Most of those were relaxed by a learned potential and then loosely by DFT, which in a few left the potential's cell as it was.", "In our tests the cohesive energies of 22 transition metals missed by 0.4 eV per atom on average, and a compound carries its elements' errors in proportion.", "Without spin–orbit coupling, which lowers free atoms of Tl, Pb, Bi and Po, the cohesive energy is too high.", "The states at the Fermi level are averaged over about 0.1 eV.", "A label such as Ca1 counts that element's sites, in the structure's order.", "The formation energy is relative to fcc Ca, fcc Au and rhombohedral Bi.", "Our list of phases has no other structure of this formula, so none was compared."], "values": {"formation_energy_eV_per_atom": -0.859, "energy_above_hull_meV_per_atom": 31, "cohesive_energy_eV_per_atom": 3.62, "band_gap_eV": 0.0, "states_at_fermi_level_per_eV_per_atom": 0.3, "unenhanced_sommerfeld_coefficient_mJ_per_K2_per_mol_of_atoms": 0.72, "density_g_per_cm3": 8.39, "volume_Å3_per_atom": 26.36, "magnetic_order": "none", "formation_energy_with_spin_orbit_eV_per_atom": -0.845, "band_gap_with_spin_orbit_eV": 0.0, "states_at_fermi_level_with_spin_orbit_per_eV_per_atom": 0.27, "dimensions_of_bonding": 3, "is_polar": false, "nearest_neighbours_Å": {"Au–Au": 2.76, "Au–Bi": 2.96, "Ca–Au": 3.05, "Ca–Bi": 3.45}, "neighbours": {"Ca1": "8 Bi at 3.45 Å and 4 Ca (2 at 3.65 and 2 at 3.85 Å)", "Ca2": "6 Au (4 at 3.05 and 2 at 3.19 Å), 4 Bi at 3.49 Å and 3 Ca (2 at 3.65 and 1 at 3.85 Å)", "Au": "2 Au at 2.76 Å, 1 Bi at 2.96 Å and 6 Ca (4 at 3.05 and 2 at 3.19 Å)", "Bi": "1 Au at 2.96 Å and 8 Ca (4 at 3.45 and 4 at 3.49 Å)"}, "shortest_distances_of_other_pairs_Å": {"Bi–Bi": 3.65}, "lowest_mixture_of_other_formulas": [{"formula": "Ca5AuBi3", "space_group": "Cmc2_1", "share_of_atoms": 0.429, "formation_energy_eV_per_atom": -1.041, "structure_is_from": "our own calculations"}, {"formula": "CaAuBi", "space_group": "F-43m", "share_of_atoms": 0.429, "formation_energy_eV_per_atom": -0.794, "structure_is_from": "the Materials Project"}, {"formula": "CaAu2", "space_group": "Imma", "share_of_atoms": 0.143, "formation_energy_eV_per_atom": -0.723, "structure_is_from": "the Materials Project"}], "energy_above_that_mixture_meV_per_atom": 31}, "structure": {"cell": {"a": 4.47, "b": 22.611, "c": 3.651}, "sites": [["Ca", "2a", 0, 0, 0], ["Ca", "4i", 0, 0.1702, 0], ["Au", "4j", 0, 0.2856, 0.5], ["Bi", "4j", 0, 0.4166, 0.5]], "relaxed_in": "r²SCAN+rVV10", "before_relaxation": {"source": "a calculated one from the Alexandria database", "space_group": "Cmmm", "cell": {"a": 4.553, "b": 23.085, "c": 3.663}, "sites": [["Ca", "2a", 0, 0, 0], ["Ca", "4i", 0, 0.1718, 0], ["Au", "4j", 0, 0.2857, 0.5], ["Bi", "4j", 0, 0.4166, 0.5]]}}, "notes_on_the_results": {"notes": ["The relaxed crystal is itself among the listed phases, one from Alexandria.", "No moments survive from a start with parallel spins."]}, "run_times": {"relaxation_and_ground_state": ["The learned potential PET-MAD, first guess at the structure, which DFT may not use (7 atoms): 11 s on 4 vCPUs (AMD EPYC).", "Our DFT code, r²SCAN+rVV10 single point, 4 runs (7 atoms): from 10 s (168 k-points, light settings) to 22 s (528 k-points) on 4 vCPUs (AMD EPYC), summing to 60 s.", "Our DFT code, r²SCAN+rVV10 relaxation (7 atoms, 192 k-points, 5 steps): 12 s on 16 vCPUs (AMD EPYC).", "Our DFT code, r²SCAN+rVV10 single point with band energies (7 atoms, 297 k-points, bands at 230 k-points): 12 s on 16 vCPUs (AMD EPYC).", "Our DFT code, r²SCAN+rVV10 single point with density of states (7 atoms, 100 k-points, 800-point k-mesh for the density of states): 8 s on 16 vCPUs (AMD EPYC).", "Our DFT code, r²SCAN+rVV10+SOC single point with density of states (7 atoms, 100 k-points, 800-point k-mesh for the density of states): 27 s on 16 vCPUs (AMD EPYC).", "Together these used 20 vCPU-minutes."]}}